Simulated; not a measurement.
{"formula": "Fe4Rh5In", "space_group": "P4/mmm", "property": "electric field gradients and quadrupole couplings", "method": {"name": "r²SCAN", "program": "dft", "known_error": "In our tests on 74 crystals, none a known magnet or with a U, 83 quadrupole couplings lay typically 10% from the measured ones, but small ones can be far off, and in four salts with nearly degenerate d orbitals Fe's Mössbauer splittings were mostly 1.6 to 3 times too large."}, "notes": ["The gradients are for atoms at rest. Vzz is the tensor's principal value of largest size. A coupling is the size of eQVzz/h, for the isotope's tabulated quadrupole moment Q (Stone, IAEA, INDC(NDS)-0833, 2021). A site's number counts its element's sites in the structure's order.", "Spin–orbit coupling is left out, which can move the gradients at and beside In. In our tests it moved some heavy elements' by next to nothing, and Bi's in Bi₂Se₃ by over half.", "The gradients are those of the magnetic state, whose order, uneven filling of the orbitals or slight distortion can give a site a gradient or an asymmetry that the structure's symmetry forbids. Where it makes a site's atoms differ, the largest is given. An NQR line leaves out the hyperfine field of that order, which would split it.", "The remaining notes are on the crystal's structure and ground state.", "r²SCAN puts the magnetic metals Cr, Fe and Co too low in energy beside many of their compounds, so one that has been made can seem unstable, most of all where that element is among its competing phases.", "r²SCAN can give a metal moments that are too large, or that the real one lacks, and can choose the wrong order."], "caution": "The crystal's structure or ground state is in some doubt; see the notes after the results.", "values": {"sites": {"Fe1": {"Vzz_1e21_V_per_m2": -0.68, "asymmetry": 0.0}, "Fe2": {"Vzz_1e21_V_per_m2": 1.82, "asymmetry": 0.0}, "Rh1": {"Vzz_1e21_V_per_m2": -0.84, "asymmetry": 0.0}, "Rh2": {"Vzz_1e21_V_per_m2": -0.51, "asymmetry": 0.0}, "Rh3": {"Vzz_1e21_V_per_m2": -1.28, "asymmetry": 0.0}, "In": {"Vzz_1e21_V_per_m2": -5.4, "asymmetry": 0.0, "Vzz_axis": "along c", "isotope": "115In", "quadrupole_coupling_size_MHz": 101, "highest_NQR_line_MHz": 16.8}}}, "structure": {"cell": {"a": 3.004, "c": 15.577}, "sites": [["Fe", "2g", 0, 0, 0.096], ["Fe", "2g", 0, 0, 0.2893], ["Rh", "1c", 0.5, 0.5, 0], ["Rh", "2h", 0.5, 0.5, 0.1913], ["Rh", "2h", 0.5, 0.5, 0.3801], ["In", "1b", 0, 0, 0.5]], "relaxed_in": "r²SCAN", "starting_structure": "a calculated one from the Alexandria database"}, "ground_state": {"method": "r²SCAN", "program": "dft", "energy_above_hull_meV_per_atom": 3, "magnetic_order": "antiferromagnetic"}, "notes_on_the_results": {"notes": ["By Löwdin's projections, In's p orbital along the axis of Vzz holds 0.88 electrons, and the two across it 0.72 each on average. These counts move charge from anions to cations, so they compare only between sites with like neighbours, and to about 0.03 electron. In our tests an imbalance of under 0.2 electron followed the gradient poorly.", "At Fe1, Fe2, Rh1, Rh2 and Rh3, a coarser mesh of k-points may change the gradient by up to a quarter, or by 0.04 × 10²¹ V/m² where it is small.", "The remaining notes are on the crystal's structure and ground state.", "The ground state leaves out spin–orbit coupling, which is strong on Rh, and can change or remove the moments, and with them the order and any gap."]}, "run_times": {"this_property": ["r²SCAN single point with electric field gradients, 2 runs (20 atoms, spin-polarised): 58 s (324 k-points) and 98 s (648 k-points) on 16 vCPUs (Intel Xeon).", "r²SCAN single point (20 atoms, 338 k-points, spin-polarised): 80 s on 16 vCPUs (Intel Xeon).", "Together these used 63 vCPU-minutes."]}}